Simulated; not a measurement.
{"formula": "ScCo3C", "space_group": "Pm-3m", "property": "dilute substitutional solute", "of": {"solute": "Si"}, "method": {"name": "r²SCAN supercell, relaxed in a fixed cell and corrected for its strain", "program": "dft", "known_error": "In pure non-magnetic metals, plain r²SCAN missed 22 measured heats of solution by 0.13 eV on average and up to 0.5, 32 changes of volume by 0.6 Å³ and up to 3.8, with transition metals' the worst, and 18 bindings with a vacancy by 0.07 eV and up to 0.2, and all three heats at saturation were 0.3 to 0.7 eV too high; no compound was checked; no magnet was checked in this functional."}, "notes": ["One atom of Si took the place of one of Sc or C or Co in a ferromagnetic supercell of 60 atoms that repeats every 9.4 Å, and the atoms were relaxed in the fixed cell. Each of three unlike sites was calculated.", "The remaining notes are on the crystal's structure and ground state.", "r²SCAN puts the magnetic metals Cr, Fe and Co too low in energy beside many of their compounds, so one that has been made can seem unstable, most of all where that element is among its competing phases.", "r²SCAN can give a metal moments that are too large, or that the real one lacks, and can choose the wrong order."], "caution": "Some of these results are doubtful; see the notes after them.", "structure": {"cell": {"a": 3.833}, "sites": [["Sc", "1a", 0, 0, 0], ["Co", "3c", 0, 0.5, 0.5], ["C", "1b", 0.5, 0.5, 0.5]], "relaxed_in": "r²SCAN", "starting_structure": "a calculated one from the Materials Project"}, "values": {"replaces": "Sc", "heat_of_solution_from_its_element_eV": 0.31, "chemical_potential_of_the_replaced_atom_for_that_heat_from_its_element_eV": -0.83, "heat_of_solution_at_saturation_eV": 1.84, "change_of_volume_Å3_per_solute_atom": -8.2}, "ground_state": {"method": "r²SCAN", "program": "dft", "energy_above_hull_meV_per_atom": 84, "magnetic_order": "ferromagnetic"}, "notes_on_the_results": {"notes": ["Its heat of solution on Sc is 0.31 eV, counted from Si (space group Fd-3m). By these energies the host lies above a mixture of other phases, and so can't grow in equilibrium. The conditions that those would set stand in for its growth, with a chemical potential, counted from the element at 0 K, of −0.83 eV for Sc. The heat would be 0.39 eV on C and 1.12 eV on Co. At saturation the heat on Sc is 1.84 eV, with chemical potentials, counted from the elements at 0 K, of −1.53 eV for Si and −0.83 eV for Sc, in equilibrium with elemental Co, solid ScCo₂ from the Materials Project and solid Sc₆Co₁₆Si₇ from the Materials Project. The higher the heat at saturation, the less dissolves. The host lies 84 meV per atom above its competing phases of other formulas, and is taken as level with them for the chemical potentials, which is a convention: setting them by the host and some of those phases could move a heat by many times that much.", "With the Si on Sc, relaxing moves the nearest atoms: 12 Co by 0.13 Å inwards. The Si stays on the site, and as nearest neighbours has 12 Co at 2.58 Å. By the cell's stress and the host's bulk modulus, each atom of Si would shrink the crystal by 8.2 Å³, or 73% of a mean atom's volume. For the fixed cell's strain, 0.04 eV has been taken off its energy there. For a large misfit, larger cells changed the heats by up to 0.2 eV in our three tests, and may change them by more. The Si has next to no moment. It leaves the crystal's net moment as it is.", "On C the Si would change the volume by +17.0 Å³, and has 6 Co at 2.14 Å. On Co it would change the volume by +3.1 Å³, and has 2 C at 2.00 Å.", "No site between the atoms was calculated. Each cell was relaxed again after the Si had been pushed 0.3 Å off its place, so that no symmetry could hold it. That lowered the cell's energy by 0.05 eV for the lone Si on Co, and the results above are for that form. A lower form may still have been missed. Zero-point motion and the entropy of vibrations are left out."]}, "run_times": {"this_property": ["Choice of a supercell: 2 s on 16 vCPUs (AMD EPYC).", "r²SCAN single point, 3 runs (5 atoms, 2,592 k-points, spin-polarised): 81 to 93 s each on 4 vCPUs (Intel Xeon), summing to 4.5 min.", "r²SCAN single point, 4 runs (60 atoms, 6×6×6 k-mesh, spin-polarised): 4.8 to 23 min each on 16 vCPUs (Intel Xeon), summing to 53 min.", "r²SCAN relaxation in a fixed cell, 10 runs (60 atoms, 3×3×3 k-mesh, spin-polarised): from 51 s (5 steps) to 6.6 min (7 steps) on 16 vCPUs, summing to 29 min.", "Together these used 22 vCPU-hours.", "Its runs, timed or not, include those on the perfect crystal, but not any shared ones behind its elements' energies and its competing phases."]}}